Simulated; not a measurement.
{"formula": "Pd9AuSn2", "space_group": "P4/mmm", "property": "relaxed structure and formation energy", "method": {"name": "r²SCAN", "program": "dft", "known_error": "On alloys and other crystals with few anions or none in our tests, it missed measured formation enthalpies by 0.05 eV per atom and volumes by 1.5% on average. Its competing phases and elements may have used any of our builds. Put on one zero, their energies agreed within 0.13 meV per atom in nine of ten, but about one magnetic run in fifty ended in another state."}, "notes": ["A learned potential took the relaxation's first steps, and DFT finished it. No distortion of lower symmetry was looked for, except any that an order of spins or orbitals brings, so the crystal may be unstable against one.", "The values with spin–orbit coupling rest on a further run, with no atom moved. All the others leave it out.", "The hull is built from a list of measured and predicted phases of these elements, in the same method. Most of those were relaxed by a learned potential and then loosely by DFT, which in a few left the potential's cell as it was.", "In our tests the cohesive energies of 22 transition metals missed by 0.4 eV per atom on average, and a compound carries its elements' errors in proportion.", "The states at the Fermi level are averaged over about 0.1 eV.", "A label such as Pd1 counts that element's sites, in the structure's order.", "The formation energy is relative to fcc Pd (ferromagnetic in r²SCAN, unlike the real metal; the moments lower that metal by about 10 meV per Pd atom), fcc Au and grey Sn.", "Our list of phases has no other structure of this formula, so none was compared.", "r²SCAN puts grey tin, the reference for Sn, about 0.1 eV per atom too far below white tin, the metal (against the real difference in Mehl et al., arXiv:2010.07168). So a metal's formation energy can be about 0.1 eV too high for each Sn atom, as our fit to measured intermetallics also finds, with a wide scatter. That changes its energy above the hull only where elemental Sn is a competing phase."], "values": {"formation_energy_eV_per_atom": -0.343, "energy_above_hull_meV_per_atom": 24, "cohesive_energy_eV_per_atom": 4.25, "band_gap_eV": 0.0, "states_at_fermi_level_per_eV_per_atom": 0.73, "unenhanced_sommerfeld_coefficient_mJ_per_K2_per_mol_of_atoms": 1.71, "density_g_per_cm3": 12.14, "volume_Å3_per_atom": 15.87, "magnetic_order": "none", "formation_energy_with_spin_orbit_eV_per_atom": -0.342, "band_gap_with_spin_orbit_eV": 0.0, "states_at_fermi_level_with_spin_orbit_per_eV_per_atom": 0.72, "dimensions_of_bonding": 3, "is_polar": false, "nearest_neighbours_Å": {"Pd–Sn": 2.78, "Pd–Pd": 2.81, "Pd–Au": 2.82}, "neighbours": {"Pd1": "8 Pd at 2.82 Å and 4 Au at 2.83 Å [cuboctahedron]", "Pd2": "8 Pd (4 at 2.81 and 4 at 2.83 Å) and 4 Sn at 2.84 Å [cuboctahedron]", "Pd3": "8 Pd at 2.81 Å and 4 Sn at 2.84 Å [cuboctahedron]", "Pd4": "2 Sn at 2.78 Å, 8 Pd (2 at 2.81, 2 at 2.82 and 4 at 2.83 Å) and 2 Au at 2.82 Å [cuboctahedron]", "Au": "12 Pd (8 at 2.82 and 4 at 2.83 Å) [cuboctahedron]", "Sn": "12 Pd (4 at 2.78 and 8 at 2.84 Å) [cuboctahedron]"}, "shortest_distances_of_other_pairs_Å": {"Au–Sn": 3.91}, "lowest_mixture_of_other_formulas": [{"formula": "Pd5Sn", "space_group": "Cmme", "share_of_atoms": 0.5, "formation_energy_eV_per_atom": -0.353, "structure_is_by_analogy": true}, {"formula": "Pd5Au2Sn", "space_group": "I4/mmm", "share_of_atoms": 0.333, "formation_energy_eV_per_atom": -0.322, "structure_is_from": "Alexandria"}, {"formula": "Pd3Sn", "space_group": "Pm-3m", "share_of_atoms": 0.167, "formation_energy_eV_per_atom": -0.5, "structure_is_from": "the Materials Project"}], "energy_above_that_mixture_meV_per_atom": 24}, "structure": {"cell": {"a": 4.009, "c": 11.847}, "sites": [["Pd", "1a", 0, 0, 0], ["Pd", "2e", 0, 0.5, 0.5], ["Pd", "2g", 0, 0, 0.3341], ["Pd", "4i", 0, 0.5, 0.1675], ["Au", "1c", 0.5, 0.5, 0], ["Sn", "2h", 0.5, 0.5, 0.3297]], "relaxed_in": "r²SCAN", "before_relaxation": {"source": "a calculated one from the Alexandria database", "space_group": "P4/mmm", "cell": {"a": 4.047, "c": 11.961}, "sites": [["Pd", "1a", 0, 0, 0], ["Pd", "2e", 0, 0.5, 0.5], ["Pd", "2g", 0, 0, 0.3342], ["Pd", "4i", 0, 0.5, 0.1673], ["Au", "1c", 0.5, 0.5, 0], ["Sn", "2h", 0.5, 0.5, 0.3302]]}}, "notes_on_the_results": {"notes": ["The relaxed crystal is itself among the listed phases, one from Alexandria.", "No lower state came from starting with parallel or opposed spins."]}, "run_times": {"relaxation_and_ground_state": ["The learned potential PET-MAD, first guess at the structure, which DFT may not use (12 atoms): 11 s on 4 vCPUs (Intel Xeon).", "r²SCAN single point, 17 runs (12 atoms): from 10 s to 30 s (both of those: 243 k-points, spin-polarised, light settings) on 4 vCPUs, summing to 5.1 min.", "r²SCAN single point, 4 runs (spin-polarised, light settings): from 7 s to 17 s (both of those: 12 atoms, 243 k-points) on 16 vCPUs (AMD EPYC), summing to 52 s.", "r²SCAN relaxation (12 atoms, 196 k-points, 5 steps): 8 s on 16 vCPUs (AMD EPYC).", "r²SCAN single point with band energies (12 atoms, 256 k-points, bands at 115 k-points): 9 s on 16 vCPUs (AMD EPYC).", "r²SCAN single point with density of states (12 atoms, 147 k-points, 1,176-point k-mesh for the density of states): 11 s on 16 vCPUs (Intel Xeon).", "r²SCAN+SOC single point with density of states (12 atoms, 147 k-points, 1,176-point k-mesh for the density of states): 39 s on 16 vCPUs (AMD EPYC).", "Together these used 53 vCPU-minutes."]}}